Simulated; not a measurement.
{"formula": "Ra2UHfO6", "space_group": "Fm-3m", "property": "magnetic ground state among collinear orders", "method": {"name": "r²SCAN+U (U = 1 eV on uranium)", "program": "dft", "known_error": "On oxides and halides of Ce and uranium we have tested it on only two measured magnets, which are too few to give its error."}, "notes": ["The moments are spins alone, and a site's is that within a sphere whose radius is about 0.4 of its atom's shortest bond.", "The values with spin–orbit coupling rest on a further run, with no atom moved and the spins started along c. All the others leave it out. A small change in an actinide's spin doesn't show that the coupling matters little.", "Nearly all the compounds of Ra from which the hull is built are copies of like elements' compounds, so a missing competing phase is likelier than usual.", "The moments on uranium are the spins alone, without the orbital moment, which opposes the spin and is usually as large or larger. The real moments on uranium, and their order, may be quite different, or they may vanish.", "In our tests on UO₂, CeO₂ and CeF₃, the gap in r²SCAN+U was about 1 to 3 eV too narrow (against the measured gaps in Chen and Kaltsoyannis, J. Phys. Chem. C 126, 11426, 2022; Lukens et al., Chemical Science, 2023; and Itoh et al., Journal of Luminescence, 2009).", "With spin–orbit coupling a gap in r²SCAN+U is usually too narrow, so it needn't be nearer the real one than the gap without."], "caution": "Some of these results are doubtful; see the notes after them.", "structure": {"cell": {"a": 8.71}, "sites": [["Ra", "8c", 0.25, 0.25, 0.25], ["U", "4a", 0, 0, 0], ["Hf", "4b", 0.5, 0.5, 0.5], ["O", "24e", 0.2591, 0, 0]], "relaxed_in": "r²SCAN+U (U = 1 eV on uranium)", "starting_structure": "a guess, made by putting other elements into another crystal's structure, with its cell estimated from like compounds, by learned potentials and a fit to DFT's volumes"}, "values": {"magnetic_order": "antiferromagnetic", "kind_of_order_is_decided_in_this_method": true, "net_moment_μB_per_formula_unit": 0.0, "site_moments_μB": {"U": [1.66, -1.66]}, "with_spin_orbit": {"sizes_of_spin_moments_μB": {"U": 1.56}}, "without_it_on_the_same_k_points": {"sizes_of_spin_moments_μB": {"U": 1.66}}, "list_of_orders": [{"order": "the ground state's order (spins opposed in none of the U–U pairs at 6.14 Å and all at 6.17 Å)", "energy_meV_per_magnetic_atom": -0.5}, {"order": "parallel spins", "energy_meV_per_magnetic_atom": 0}, {"order": "spins opposed in 2/3 of the U–U pairs at 6.14 Å and 1/3 at 6.17 Å", "energy_meV_per_magnetic_atom": 0.0}, {"order": "spins opposed in 2/3 of the U–U pairs at 6.14 Å and 2/3 at 6.17 Å", "energy_meV_per_magnetic_atom": 0.0}]}, "ground_state": {"method": "r²SCAN+U", "program": "dft", "energy_above_hull_meV_per_atom": 2}, "notes_on_the_results": {"notes": ["By their coarse meshes of k-points, the list's energies can be several meV off.", "The lowest orders that were compared lie within 1 meV per magnetic atom of each other, so in this method the crystal would order only below about 10 K, if at all, unless other pairs of spins couple more strongly.", "Spins are opposed in half of the U–U pairs at 6.16 Å and in all at 8.71 Å. The spins form alternating (111) layers, 5.0 Å apart. With its spins parallel, the net moment is 2.00 μB per formula unit, which counts the spin outside the spheres too.", "This is the lowest state found from five collinear starts. The list's distances and energies, per U, are from rougher runs with fewer k-points, on the structure relaxed from parallel spins. With the full k-points, and relaxed only where that promised a gain, this state lies 0.5 meV per U below parallel spins. Relaxing this order promised next to no gain, so its structure is the one to which the parallel start relaxed. The list leaves out the state without moments, which lies at +737.", "An order of the f orbitals strains the crystal by up to 0.5% and shifts atoms by up to 0.01 Å, which is averaged out in the structure that is given.", "The electrons with a U may settle in several states, and this is the lowest that a search found in this cell. The orbitals with a U have less symmetry than the starting structure, and the atoms were free to follow. A run that starts from free atoms' orbitals, with high parallel spins, ends instead in a metal. Before DFT's relaxation, which may have begun from a structure that a learned potential had relaxed, that lies 72 meV per atom above the lowest state that a search of the orbitals finds."]}}